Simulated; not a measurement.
{"formula": "Cu2HgSnS4", "space_group": "I-42m", "property": "point defect", "of": {"defect": "Cu on Sn's site"}, "method": {"name": "r²SCAN supercell at one k-point, searched from several starting structures in PBEsol, corrected for its size, and set against HSE06's band edges", "program": "VASP 6.6.1, with our DFT code for the band edges and the permittivity, and pydefect 0.10.1 for the correction", "known_error": "This sort of defect wasn't checked systematically, but donors' levels deeper than 0.1 eV were 0.4 eV from measured ones on average, and anion vacancies' 0.6 eV; formation energies were 0.5 eV off for Schottky and Frenkel pairs, nearly all in halides, and a like calculation of neutral oxygen vacancies was 0.8 eV off; those tests had no host whose gap r²SCAN closes."}, "notes": ["Charges from +1 to −3 were calculated, in a supercell of 48 atoms whose images lie 10.4 Å apart. There, at one mean-value k-point, away from Γ, VASP relaxed 14 defect structures with PBEsol, and then, with r²SCAN, the best at each charge that the defect held. A relaxation stops, often at its first step in the second functional, once it is predicted to gain under 4 meV more in the first or 8 meV in the second, and that gain is counted. One that runs out of steps may have up to 50 meV left. The size correction (after Kumagai and Oba) uses a static permittivity of 18.3 to 18.4 by axis, from our DFT code's perturbation theory with r²SCAN. That functional gives this crystal next to no gap, so the permittivity is a rough one, from a coarse k-mesh that avoids the points of high symmetry.", "Where Cu has a partly filled d or f shell, its levels are less sure, since r²SCAN misplaces such a shell.", "The remaining notes are on the crystal's structure and ground state.", "r²SCAN puts Cu's and Ag's filled d levels too high, so such a compound's gap is typically 0.6 to 1.1 eV too narrow, and can close."], "caution": "Some of these results are doubtful; see the notes after them.", "structure": {"cell": {"a": 5.587, "c": 10.934}, "sites": [["Cu", "4d", 0, 0.5, 0.25], ["Hg", "2a", 0, 0, 0], ["Sn", "2b", 0, 0, 0.5], ["S", "8i", 0.2399, 0.2399, 0.3588]], "relaxed_in": "r²SCAN", "starting_structure": "a calculated one from the Materials Project"}, "values": {"host_band_gap_eV": 0.69, "stable_charges": [0, -1], "further_charges_may_be_stable": true, "transition_levels": [{"charges": "0/-1", "above_valence_band_eV": null, "below_conduction_band_eV": null}], "formation_energy_with_fermi_level_at_valence_band_top_eV": {"0": null, "-1": 1.55, "-2": 2.44, "-3": 3.77}, "formation_energy_with_fermi_level_in_mid_gap_eV": 1.2, "growth_for_these_energies": {"favours_the_defect": "most", "chemical_potentials_from_elements_at_0_K_eV": {"Cu": -0.35, "Sn": -0.51}, "in_equilibrium_with": ["the phases into which the crystal would decompose, in its place", "solid HgS from the Materials Project", "solid Cu₃SnS₄ from Alexandria"]}, "unpaired_electrons": {"-1": 2}}, "ground_state": {"method": "r²SCAN", "program": "our DFT code", "energy_above_hull_meV_per_atom": 6, "magnetic_order": "none"}, "notes_on_the_results": {"notes": ["Aligned by the mean electrostatic potential, HSE06's valence-band top lies 0.58 eV below r²SCAN's, and its conduction-band bottom 0.11 eV above r²SCAN's, whose gap is 0.00 eV with the supercell's settings. Since its bands meet or nearly do, r²SCAN's edges needn't be the same states as HSE06's, so whatever rests on them is rough. Spin–orbit coupling is left out, and may narrow that gap by up to a few tenths of an eV. Unless it is said below, a deep level stays put while those edges move, so its depth changes by that edge's shift.", "The level (0/−1) isn't given: a further hole may well be held like the one before it, but this method can't show how deeply. It isn't known whether the defect can turn positive.", "At a charge of −1, with two unpaired electrons, it has 4 S at 2.29 Å, where Sn had 4 S at 2.44 Å.", "These energies put the crystal 6 meV per atom above its competing phases of other formulas, which is within the functional's error, so it is taken as level with them, which narrows the chemical potentials' range or fixes them.", "These further numbers aren't settled. By r²SCAN's own states, at +1, 0, −1, −2 and −3, (0/−1) lies 0.52 eV inside the valence band. A carrier in a wide orbital is counted from its band edge there, and moves with it from r²SCAN to HSE06. The energy of so spread a hole depends on the cell. At its one k-point, the perfect crystal's highest filled level lies 0.13 eV below the valence-band top.", "These numbers aren't settled, and are only for information. With the Fermi level at the valence-band top, the formation energy came out at 1.51 eV or less at a charge of 0. A bound isn't a run's energy, but that of the next charge with a weakly bound carrier added.", "With the Fermi level at the valence-band top, the formation energy is 2.87 eV at a charge of +1. By these runs that charge is never stable, and in a larger cell the defect may not keep it.", "The size correction reaches 1.5 eV, so the energy at a charge of −3 is less sure. Each charge's spin was chosen in PBEsol, at a k-point that splits degenerate levels, so a higher one may be the true one. Only the nearest neighbours are listed, so longer bonds may be left out."]}, "run_times": {"this_property": ["Our DFT code, r²SCAN single point (8 atoms, 75 k-points): 6 s on 4 vCPUs (AMD EPYC).", "Our DFT code, HSE06 single point with band energies, 2 runs (8 atoms, 5×5×5 k-mesh): 45 s (bands at 1 k-point) and 64 s (bands at 3 k-points) on 16 vCPUs (AMD EPYC).", "Our DFT code, HSE06 single point (8 atoms, 5×5×5 k-mesh): 38 s on 16 vCPUs (AMD EPYC).", "Our DFT code, r²SCAN single point with band energies (8 atoms, 147 k-points, bands at 4 k-points): 13 s on 4 vCPUs (Intel Xeon).", "Our DFT code, r²SCAN DFPT permittivity and Born charges with their ground state (8 atoms, 75 k-points): 9.5 min on 4 vCPUs (AMD EPYC).", "Our DFT code, r²SCAN DFPT Γ-point phonons with their ground state (8 atoms, 75 k-points): 7.8 min on 16 vCPUs (AMD EPYC).", "pydefect, finite-size charge corrections, 15 runs: 2 to 3 s each on 4 vCPUs (AMD EPYC), summing to 36 s.", "Its runs, timed or not, include those on the perfect crystal, and any on an element, but not those behind its hull of competing phases."]}}